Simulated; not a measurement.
{"formula": "Tl3Cr2VSe6", "space_group": "C2/m", "property": "band gap", "method": {"name": "HSE06, without phonons or spin–orbit coupling", "program": "dft", "known_error": "In our tests HSE06 left no gap in two magnets that are measured to have one of about 1 eV or more."}, "notes": ["The calculation keeps the crystal's symmetry, so it could miss a gap that needs orbitals or charges to order, or atoms to pair.", "The remaining notes are on the crystal's structure and ground state.", "Without a U, r²SCAN can turn an insulating sulfide or selenide with moments into a metal, as r²SCAN did GaV₄S₈ in our tests, though most such metals had no gap in HSE06 either.", "r²SCAN can give a metal moments that are too large, or that the real one lacks, and can choose the wrong order."], "structure": {"cell": {"a": 6.607, "b": 11.511, "c": 7.778, "beta": 106.58}, "sites": [["Tl", "2a", 0, 0, 0], ["Tl", "4g", 0, 0.3348, 0], ["Cr", "4h", 0, 0.167, 0.5], ["V", "2d", 0, 0.5, 0.5], ["Se", "4i", 0.2238, 0, 0.6794], ["Se", "8j", 0.2287, 0.3313, 0.6818]], "relaxed_in": "r²SCAN", "starting_structure": "a calculated one from the Alexandria database"}, "values": {"band_gap_eV": 0.0}, "ground_state": {"method": "r²SCAN", "program": "dft", "energy_above_hull_meV_per_atom": 19, "band_gap_eV": 0.0, "band_gap_with_spin_orbit_eV": 0.0, "magnetic_order": "ferromagnetic"}, "notes_on_the_results": {"notes": ["The valence and conduction bands overlap, by at least 0.34 eV.", "It isn't counted as a half-metal in HSE06: the minority spin has a gap of 0.47 eV, but the Fermi level lies at or beyond its lower edge."]}, "run_times": {"this_property": ["HSE06 single point with band energies (12 atoms, 4×4×4 k-mesh, bands at 5 k-points, spin-polarised): 3.8 min on 16 vCPUs (Intel Xeon).", "HSE06 single point with band energies (12 atoms, 4×4×4 k-mesh, bands at 5 k-points, spin-polarised): 2.3 min on 32 vCPUs (Intel Xeon).", "PBEsol+U single point, 6 runs (12 atoms, 12 k-points, spin-polarised): 10 to 16 s each on 4 vCPUs (Intel Xeon), summing to 81 s.", "PBEsol+U search for the lowest filling of the orbitals (12 atoms, 12 k-points, spin-polarised, light settings): 2.9 min on 4 vCPUs (Intel Xeon).", "Together these used 2.5 vCPU-hours."]}}